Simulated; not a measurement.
{"formula": "MoCr2MnAl2", "space_group": "P4mm", "property": "vacancy", "of": {"defect": "Al vacancy", "site": ["Al", "1b", 0.5, 0.5, 0.1768], "charge": 0}, "method": {"name": "r²SCAN supercell, relaxed in a fixed cell", "program": "dft", "known_error": "In 25 pure metals the vacancy's energy was 0.3 eV from the measured one on average and up to 1.1 eV off; no alloy or metallic compound was checked, and of magnetic compounds only two oxides, whose O vacancies were 0.3 and 0.9 eV too high."}, "notes": ["It is in a ferrimagnetic supercell of 60 atoms that repeats every 9.7 Å.", "In the compound the chemical potential of Al is at most its element's, and wherever it is lower, the vacancy costs less by as much.", "An element's sites are numbered in the order in which the structure lists them.", "The remaining notes are on the crystal's structure and ground state.", "r²SCAN puts the magnetic metals Cr, Fe and Co too low in energy beside many of their compounds, so one that has been made can seem unstable, most of all where that element is among its competing phases.", "r²SCAN can give a metal moments that are too large, or that the real one lacks, and can choose the wrong order.", "r²SCAN's large moments on Cr made several metals' volumes over 5% too large in our tests."], "structure": {"cell": {"a": 3.082, "c": 8.826}, "sites": [["Mo", "1a", 0, 0, 0], ["Cr", "1a", 0, 0, 0.3576], ["Cr", "1b", 0.5, 0.5, 0.5041], ["Mn", "1b", 0.5, 0.5, 0.8421], ["Al", "1a", 0, 0, 0.6786], ["Al", "1b", 0.5, 0.5, 0.1768]], "relaxed_in": "r²SCAN", "starting_structure": "a calculated one, made by putting other elements into a structure from the Materials Project or the Crystallography Open Database and relaxing it with the learned potential PET-OMat"}, "values": {"formation_energy_with_its_atom_put_in_its_element_eV": 2.81, "the_same_with_no_atom_moved_eV": 3.02, "element_as": "fcc Al (space group Fm-3m)", "change_of_net_moment_muB": -1.5}, "ground_state": {"method": "r²SCAN", "program": "dft", "energy_above_hull_meV_per_atom": 104, "magnetic_order": "ferrimagnetic"}, "notes_on_the_results": {"notes": ["Of the sites that DFT relaxed, the cheapest is Al2.", "Relaxing moves the nearest atoms: 4 Mo by 0.07 Å inwards; 5 Cr by between 0.07 Å inwards and 0.08 Å outwards; 1 Mn by under 0.01 Å; 4 Al by under 0.01 Å.", "A learned potential (PET-OMat) gave DFT its first guesses, and found no other low minimum by pushing the atoms around this vacancy. Also relaxed: Al1, 0.05 eV higher (its largest move is Mn's 0.14 Å)."]}, "run_times": {"this_property": ["The learned potential PET-OMat, relaxations of a supercell with a vacancy (59 atoms, 2 defect positions): 34 s on 16 vCPUs (Intel Xeon).", "r²SCAN relaxation in a fixed cell, 3 runs (3×3×3 k-mesh, spin-polarised): from 2.5 min (60 atoms, 4 steps) to 3.1 min (59 atoms, 6 steps) on 16 vCPUs, summing to 8.5 min.", "r²SCAN single point, 5 runs (spin-polarised): from 59 s (6 atoms, 1,800 k-points) to 9.8 min (59 atoms, 180 k-points) on 16 vCPUs, summing to 23 min.", "r²SCAN single point (6 atoms, 270 k-points, spin-polarised): 36 s on 4 vCPUs (Intel Xeon).", "Together these used 8.6 vCPU-hours.", "Its runs, timed or not, include those on the perfect crystal, but not any shared ones behind its element's energy."]}}